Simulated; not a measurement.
{"formula": "NiPdAu2", "space_group": "P4/mmm", "property": "band gap", "method": {"name": "HSE06, without phonons or spin–orbit coupling", "program": "dft", "known_error": "In our tests HSE06 closed several narrow gaps, of up to 0.3 eV, and an optical one of 0.75 eV. A zero can also be false where the real crystal has a lower symmetry."}, "notes": ["The remaining notes are on the crystal's structure and ground state.", "r²SCAN can give a metal moments that are too large, or that the real one lacks, and can choose the wrong order."], "values": {"band_gap_eV": 0.0}, "structure": {"cell": {"a": 2.9, "c": 7.204}, "sites": [["Ni", "1a", 0, 0, 0], ["Pd", "1b", 0, 0, 0.5], ["Au", "2h", 0.5, 0.5, 0.231]], "relaxed_in": "r²SCAN", "starting_structure": "a calculated one from the Alexandria database"}, "ground_state": {"method": "r²SCAN", "program": "dft", "energy_above_hull_meV_per_atom": 85, "band_gap_eV": 0.0, "band_gap_with_spin_orbit_eV": 0.0, "magnetic_order": "antiferromagnetic"}, "run_times": {"this_property": ["HSE06 single point with band energies (8 atoms, 135 k-points, bands at 13 k-points, spin-polarised): 41 s on 16 vCPUs (AMD EPYC).", "HSE06 single point (8 atoms, 135 k-points, spin-polarised): 31 s on 16 vCPUs (AMD EPYC).", "Together these used 19 vCPU-minutes."]}}